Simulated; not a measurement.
{"material": "ZrO2 with Ge on 6.25% of the cation sites, with the dopants filling adjacent cation planes in turn, normal to the polar phase's b axis, stress-free", "wanted": "its permittivity, stiffness and piezoelectric constants", "series": ["ZrO2 with 2 Ge on cation sites, in a cell of 32 formula units, stress-free: the dopants' arrangement changes", "ZrO2 with 2 X on cation sites, in a cell of 32 formula units, with the dopants filling adjacent cation planes in turn, normal to the polar phase's b axis, stress-free: the element X changes", "ZrO2 with n Ge on cation sites, in a cell of 32 formula units, with the dopants filling adjacent cation planes in turn, normal to the polar phase's b axis, stress-free: the number n changes"], "method": "Plane-wave PAW DFT in our DFT code, at 0 K, in a neutral periodic cell of 32 formula units, Zr30Ge2O64, with a smooth cutoff centred at 570 eV (510 in HSE06). Structures were searched with the learned potential PET-MAD, and relaxed on the forces of r²SCAN+rVV10. The search for the tetragonal phase leans against forms in which Hf and Zr lose their eighth bond, so such a form can lie lower. The cell's edges are relaxed and its angles held, but for the monoclinic one. Values in r²SCAN, PBEsol, LDA and HSE06 are each relaxed again in that functional, on its own lattice. Gaps are between the last filled and the first empty level on four k-points that include Γ, after a search for lower electronic states. Optical permittivities and Born charges are by perturbation theory, on k-points that our DFT code refines. The ions' harmonic response, the stiffness and the Berry phases are by finite differences on the k-point (¼, ¼, ¼), and in HSE06 on those four points.", "definitions": "Permittivities are relative and at fixed strain, stiffnesses are at fixed field, and piezoelectric constants are the proper ones. All are those of one domain, with no part from moving walls, hopping defects or a change of phase. Axes 1, 2 and 3 are x, y and z, which lie along or near each cell's a, b and c. In the polar phase a is the long axis, and c points along the polarisation as counted from the fluorite structure. The tetragonal phase has a cell like the fluorite's, and its fourfold axis is that of its largest shift, which is usually a. d33f is along c, with the plane across it clamped. A mean is a third of the trace. The effective polar frequency is that at which one vibration with all the Born charges' strength would give the ions' part of the permittivity. The shifts are means along axis 3, for a field or a strain along it, and linearity is tested only there. Coordinations are Hoppe's effective ones.", "known_errors": ["Mean errors of r²SCAN+rVV10 against measurements at room temperature, with marks that were set beforehand: monoclinic and polar fluorites' static permittivity, 17% on 4 values (mark 25%); bulk yttria-stabilised zirconia's static permittivity, 21% on 4 values (mark 20%) and 44% on 1 change with doping, which misses; doped tetragonal and cubic films' static permittivity, 41% on 6 values (mark 25%), which misses; yttria-stabilised zirconia's optical permittivity, 9% on 1 value (mark 10%).", "For HfO2 and its alloys alone, the sizes were off by these amounts: static permittivity −31 to +145% (8 values).", "For ZrO2 and its alloys alone, the sizes were off by these amounts: static permittivity −11 to +27% (6 values); optical permittivity +9% (1 value).", "Laboratories differ by up to about half on these permittivities. Stiffnesses, piezoelectric constants, strained films and uncompensated vacancies weren't checked against measurements.", "Against denser k-meshes, in one or two doped cells, the semilocal permittivities, stiffnesses and e33 moved by 0.2% at most, and the shears' e by under 2%, but the one k-point splits tetragonal HfO2's two equal principal values by up to 6%.", "In 16 polar cells VASP, along our DFT code's patterns of shifts, differed on average by 2.9% in the ions' part of ε33, 3.7% in e33 and 0.6% in C33.", "In 3 doped hafnias, the standard deviation between two or three quasi-random arrangements was 0 to 2% in the monoclinic phase's mean static permittivity, 1 to 5% in the polar one's, 18 to 39% in the tetragonal one's and 7 to 43% in e33.", "In 5 doped zirconias, the standard deviation between two or three quasi-random arrangements was 0 to 1% in the monoclinic phase's mean static permittivity, 1 to 10% in the polar one's, 2 to 7% in the tetragonal one's and 3 to 32% in e33."], "doubts": ["Some of these results are doubtful; see the notes after them."], "phases": {"polar orthorhombic (Pca2₁)": {"mean_static_permittivity": {"r²SCAN+rVV10": 28.4, "r²SCAN": 55.9, "PBEsol": 28.2, "LDA": 26.9}, "static_permittivity_11_22_33": {"r²SCAN+rVV10": [20.8, 28.3, 36.1], "r²SCAN": [29.2, 40.9, 97.7], "PBEsol": [21.9, 29.6, 33.1], "LDA": [20.8, 27.6, 32.2]}, "mean_optical_permittivity": {"r²SCAN+rVV10": 4.99, "r²SCAN": 4.96, "PBEsol": 5.45, "LDA": 5.43}, "e33_C_per_m2": {"r²SCAN+rVV10": -2.27, "PBEsol": -1.94, "LDA": -2.25}, "e31_C_per_m2": {"r²SCAN+rVV10": -1.84, "PBEsol": -1.77, "LDA": -1.24}, "e32_C_per_m2": {"r²SCAN+rVV10": -2.57, "PBEsol": -2.03, "LDA": -2.11}, "e15_C_per_m2": {"r²SCAN+rVV10": -0.4, "PBEsol": -0.36, "LDA": -0.27}, "e24_C_per_m2": {"r²SCAN+rVV10": 0.79, "PBEsol": 0.89, "LDA": 0.96}, "d33_pm_per_V": {"r²SCAN+rVV10": -4.2, "PBEsol": -3.5, "LDA": -4.8}, "d31_pm_per_V": {"r²SCAN+rVV10": -2.4, "PBEsol": -3.1, "LDA": 0.0}, "d32_pm_per_V": {"r²SCAN+rVV10": -5.5, "PBEsol": -3.6, "LDA": -4.3}, "d15_pm_per_V": {"r²SCAN+rVV10": -7.5, "PBEsol": -6.4, "LDA": -4.3}, "d24_pm_per_V": {"r²SCAN+rVV10": 11.2, "PBEsol": 13.3, "LDA": 13.8}, "d33f_pm_per_V": {"r²SCAN+rVV10": -6.5, "PBEsol": -5.49, "LDA": -6.16}, "C11_C22_C33_GPa": {"r²SCAN+rVV10": [320, 379, 387], "PBEsol": [315, 371, 372], "LDA": [356, 389, 385]}, "C23_C13_C12_GPa": {"r²SCAN+rVV10": [128, 105, 133], "PBEsol": [129, 105, 132], "LDA": [134, 125, 153]}, "C44_C55_C66_GPa": {"r²SCAN+rVV10": [74, 58, 102], "PBEsol": [70, 60, 100], "LDA": [73, 68, 111]}, "Hill_bulk_and_shear_moduli_GPa": {"r²SCAN+rVV10": [200, 90], "PBEsol": [197, 88], "LDA": [216, 95]}, "gap_eV": {"r²SCAN+rVV10": 4.42, "r²SCAN": 4.44, "PBEsol": 3.86, "LDA": 3.88}, "lattice_constants_A": {"r²SCAN+rVV10": [5.285, 5.052, 5.075], "r²SCAN": [5.305, 5.063, 5.088], "PBEsol": [5.27, 5.041, 5.063], "LDA": [5.219, 5.009, 5.026]}, "no_value": {"r²SCAN": "It's unstable against some strain, so nothing that rests on its stiffness is given.", "HSE06": "It relaxed to a structure nearer to the tetragonal phase. It ended 0.16 Å rms from the pure tetragonal phase, with 0 atoms over 0.7 Å from its sites, and 6% of the way to the monoclinic phase."}, "what_explains_them_in_r²SCAN+rVV10": {"volume_per_cation_site_A3": 33.87, "density_g_per_cm3": 5.983, "by_element": {"Ge": {"coordination": 4.8, "bond_A": 1.868, "bader_charge_e": 2.5, "mean_born_charge_e": 4.28, "shift_against_O_pm_per_MV_per_cm": 9.45, "shift_against_O_pm_per_percent_of_strain": -0.24}, "Zr": {"coordination": 6.5, "bond_A": 2.135, "bader_charge_e": 2.69, "mean_born_charge_e": 5.37, "shift_against_O_pm_per_MV_per_cm": 13.36, "shift_against_O_pm_per_percent_of_strain": -1.62}, "O": {"coordination": 3.1, "bond_A": 2.11, "bader_charge_e": -1.34, "mean_born_charge_e": -2.65}}, "largest_shear_stress_that_the_held_shape_leaves_GPa": 1.2, "anions'_mean_polar_shift_A": 0.228, "effective_polar_frequency_per_cm": 281, "ions'_part_of_the_permittivity_33": {"linear": 31.1, "between fields of ±1 MV/cm": 271.8}, "with_the_ions_clamped": {"e33_C_per_m2": 0.61, "C33_GPa": 439}, "ions'_part_of_e33_C_per_m2": {"linear": -2.87, "between strains of ±0.5%": -2.88}}}, "tetragonal (P4₂/nmc)": {"mean_static_permittivity": {"r²SCAN+rVV10": 35.7, "r²SCAN": 40.1, "PBEsol": 37.1, "LDA": 30.7, "HSE06": 38.0}, "static_permittivity's_principal_values": {"r²SCAN+rVV10": [20.3, 41.5, 45.4], "r²SCAN": [19.9, 47.8, 52.6], "PBEsol": [22.4, 42.1, 46.8], "LDA": [27.9, 28.0, 36.3], "HSE06": [20.3, 44.5, 49.1]}, "mean_optical_permittivity": {"r²SCAN+rVV10": 5.05, "r²SCAN": 5.03, "PBEsol": 5.53, "LDA": 5.53, "HSE06": 4.7}, "Hill_bulk_and_shear_moduli_GPa": {"r²SCAN+rVV10": [198, 77]}, "gap_eV": {"r²SCAN+rVV10": 4.65, "r²SCAN": 4.65, "PBEsol": 4.09, "LDA": 4.13, "HSE06": 5.83}, "lattice_constants_A": {"r²SCAN+rVV10": [5.173, 5.073, 5.074], "r²SCAN": [5.201, 5.081, 5.084], "PBEsol": [5.146, 5.064, 5.063], "LDA": [5.051, 5.051, 5.029], "HSE06": [5.176, 5.065, 5.067]}, "share_of_Hf_and_Zr_with_eight_bonds_of_those_that_vacancies_allow": {"r²SCAN+rVV10": 1.0, "r²SCAN": 1.0, "PBEsol": 1.0, "LDA": 1.0, "HSE06": 1.0}, "what_explains_them_in_r²SCAN+rVV10": {"volume_per_cation_site_A3": 33.29, "density_g_per_cm3": 6.088, "by_element": {"Ge": {"coordination": 4.0, "bond_A": 1.781, "bader_charge_e": 2.49, "mean_born_charge_e": 3.79, "shift_against_O_pm_per_MV_per_cm": 0.49}, "Zr": {"coordination": 6.8, "bond_A": 2.156, "bader_charge_e": 2.7, "mean_born_charge_e": 5.44, "shift_against_O_pm_per_MV_per_cm": 1.62}, "O": {"coordination": 3.1, "bond_A": 2.106, "bader_charge_e": -1.34, "mean_born_charge_e": -2.67}}, "anions'_mean_tetragonal_shift_along_a_b_c_A": [0.26, 0.1, 0.07], "effective_polar_frequency_per_cm": 246, "ions'_part_of_the_permittivity_33": {"linear": 40.2, "between fields of ±1 MV/cm": 40.2}}}, "monoclinic (P2₁/c)": {"mean_static_permittivity": {"r²SCAN+rVV10": 19.3, "r²SCAN": 19.5, "PBEsol": 20.2, "LDA": 19.5, "HSE06": 18.8}, "static_permittivity's_principal_values": {"r²SCAN+rVV10": [16.3, 19.8, 21.7], "r²SCAN": [16.4, 20.0, 22.0], "PBEsol": [17.1, 20.7, 22.8], "LDA": [16.3, 19.9, 22.1], "HSE06": [16.0, 19.2, 21.0]}, "mean_optical_permittivity": {"r²SCAN+rVV10": 4.82, "r²SCAN": 4.8, "PBEsol": 5.25, "LDA": 5.24, "HSE06": 4.47}, "Hill_bulk_and_shear_moduli_GPa": {"r²SCAN+rVV10": [204, 86]}, "gap_eV": {"r²SCAN+rVV10": 4.14, "r²SCAN": 4.18, "PBEsol": 3.41, "LDA": 3.31, "HSE06": 5.34}, "lattice_constants_A": {"r²SCAN+rVV10": [5.358, 5.129, 5.153], "r²SCAN": [5.373, 5.142, 5.167], "PBEsol": [5.334, 5.119, 5.161], "LDA": [5.281, 5.079, 5.127], "HSE06": [5.354, 5.132, 5.151]}, "what_explains_them_in_r²SCAN+rVV10": {"angles_deg": [90.0, 90.0, 98.9], "volume_per_cation_site_A3": 34.97, "density_g_per_cm3": 5.795, "by_element": {"Ge": {"coordination": 5.0, "bond_A": 1.883, "bader_charge_e": 2.52, "mean_born_charge_e": 4.37, "shift_against_O_pm_per_MV_per_cm": 0.58}, "Zr": {"coordination": 6.5, "bond_A": 2.131, "bader_charge_e": 2.68, "mean_born_charge_e": 5.28, "shift_against_O_pm_per_MV_per_cm": 0.58}, "O": {"coordination": 3.2, "bond_A": 2.113, "bader_charge_e": -1.34, "mean_born_charge_e": -2.61}}, "largest_shear_stress_that_the_held_shape_leaves_GPa": 1.5, "effective_polar_frequency_per_cm": 350, "ions'_part_of_the_permittivity_33": {"linear": 15.0, "between fields of ±1 MV/cm": 15.0}}}}, "changes": {"from": "ZrO2 with Ge on 6.25% of the cation sites, stress-free", "the polar phase's mean static permittivity": {"r²SCAN+rVV10": 1.4, "r²SCAN": 27.8, "PBEsol": 0.2, "LDA": 1.0, "methods_agree_on_the_sign": "too close to tell"}, "the polar phase's e33, in C/m²": {"r²SCAN+rVV10": -0.38, "PBEsol": -0.18, "LDA": -0.31, "methods_agree_on_the_sign": "yes"}, "the polar phase's d33 with its plane clamped, in pm/V": {"r²SCAN+rVV10": -1.54, "PBEsol": -0.71, "LDA": -1.07, "methods_agree_on_the_sign": "yes"}, "the tetragonal phase's mean static permittivity": {"r²SCAN+rVV10": -3.6, "r²SCAN": -4.4, "PBEsol": -4.3, "LDA": -2.8, "HSE06": -5.3, "methods_agree_on_the_sign": "yes"}, "the monoclinic phase's mean static permittivity": {"r²SCAN+rVV10": -0.4, "r²SCAN": -0.8, "PBEsol": -0.3, "LDA": 0.1, "HSE06": -0.4, "methods_agree_on_the_sign": "too close to tell"}}, "r²SCAN+rVV10_structure_of_the_polar_phase": {"cell_A": [[10.57, 0.0, 0.0], [0.0, 10.104, 0.0], [0.0, 0.0, 10.149]], "fractional_positions": {"Ge": "0.9788 0.0061 0.9956; 0.9788 0.0061 0.4956", "Zr": "0.0135 0.7625 0.7547; 0.0135 0.7625 0.2547; 0.9882 0.4931 0.0003; 0.9882 0.4931 0.5003; 0.0123 0.2515 0.7497; 0.0123 0.2515 0.2497; 0.7645 0.9933 0.7428; 0.7645 0.9933 0.2428; 0.7390 0.7550 0.9918; 0.7390 0.7550 0.4918; 0.7669 0.4906 0.7507; 0.7669 0.4906 0.2507; 0.7358 0.2584 0.9999; 0.7358 0.2584 0.4999; 0.4896 0.9891 0.0001; 0.4896 0.9891 0.5001; 0.5141 0.7527 0.7492; 0.5141 0.7527 0.2492; 0.4839 0.4914 0.0014; 0.4839 0.4914 0.5014; 0.5151 0.2581 0.7506; 0.5151 0.2581 0.2506; 0.2687 0.9946 0.7536; 0.2687 0.9946 0.2536; 0.2337 0.7586 0.0091; 0.2337 0.7586 0.5091; 0.2591 0.4930 0.7523; 0.2591 0.4930 0.2523; 0.2368 0.2519 0.9992; 0.2368 0.2519 0.4992", "O": "0.8517 0.8466 0.8496; 0.9075 0.8754 0.6023; 0.8517 0.8466 0.3496; 0.9075 0.8754 0.1023; 0.9274 0.5933 0.8317; 0.8222 0.5989 0.5811; 0.9274 0.5933 0.3317; 0.8222 0.5989 0.0811; 0.8638 0.3531 0.8722; 0.8890 0.3590 0.6231; 0.8638 0.3531 0.3722; 0.8890 0.3590 0.1231; 0.9314 0.0871 0.8406; 0.8290 0.1001 0.5785; 0.9314 0.0871 0.3406; 0.8290 0.1001 0.0785; 0.6099 0.8898 0.8697; 0.6460 0.8870 0.6193; 0.6099 0.8898 0.3697; 0.6460 0.8870 0.1193; 0.6754 0.6489 0.8266; 0.5698 0.6552 0.5730; 0.6754 0.6489 0.3266; 0.5698 0.6552 0.0730; 0.6123 0.3897 0.8756; 0.6376 0.3917 0.6247; 0.6123 0.3897 0.3756; 0.6376 0.3917 0.1247; 0.6828 0.1544 0.8269; 0.5750 0.1515 0.5800; 0.6828 0.1544 0.3269; 0.5750 0.1515 0.0800; 0.3584 0.8574 0.8779; 0.3955 0.8594 0.6261; 0.3584 0.8574 0.3779; 0.3955 0.8594 0.1261; 0.4259 0.5918 0.8266; 0.3197 0.5930 0.5810; 0.4259 0.5918 0.3266; 0.3197 0.5930 0.0810; 0.3597 0.3579 0.8754; 0.3873 0.3559 0.6251; 0.3597 0.3579 0.3754; 0.3873 0.3559 0.1251; 0.4328 0.0959 0.8304; 0.3227 0.0913 0.5775; 0.4328 0.0959 0.3304; 0.3227 0.0913 0.0775; 0.0956 0.8978 0.9064; 0.1543 0.8707 0.6559; 0.0956 0.8978 0.4063; 0.1543 0.8707 0.1559; 0.1736 0.6547 0.8388; 0.0727 0.6460 0.5900; 0.1736 0.6547 0.3388; 0.0727 0.6460 0.0900; 0.1098 0.3881 0.8733; 0.1371 0.3785 0.6246; 0.1098 0.3881 0.3733; 0.1371 0.3785 0.1246; 0.1797 0.1571 0.8236; 0.0703 0.1336 0.5761; 0.1797 0.1571 0.3236; 0.0703 0.1336 0.0761"}}, "notes_on_the_results": {"doubts": ["In r²SCAN the polar cell lies 26% of the way from the pure phase to the tetragonal phase, so its piezoelectric constants can be far from an undistorted one's.", "In r²SCAN the polar cell would deform if it were wholly free, so its permittivity is only that of a held cell.", "The polar phase's ions don't respond linearly to fields of ±1 MV/cm in r²SCAN+rVV10, so its linear values may hold only for much smaller ones.", "The methods disagree widely on the polar phase's mean static permittivity: from 26.9 to 55.9."]}, "run_times": ["one phase's search with PET-MAD, and its r²SCAN+rVV10 relaxations in our DFT code, 6 runs (96 atoms): 204 to 400 s each on 8 vCPUs (AMD EPYC).", "r²SCAN+rVV10 relaxations and responses to fields and strains, for 3 phases, in our DFT code (96 atoms): 3,025 s on 16 vCPUs (AMD EPYC).", "the phases relaxed again in r²SCAN, in our DFT code, with steps from PET-MAD (96 atoms): 270 s on 8 vCPUs (AMD EPYC).", "r²SCAN relaxations and responses to fields and strains, for 3 phases, in our DFT code (96 atoms): 1,644 s on 16 vCPUs (Intel Xeon).", "the phases relaxed again in PBEsol, in our DFT code, with steps from PET-MAD (96 atoms): 248 s on 8 vCPUs (AMD EPYC).", "PBEsol relaxations and responses to fields and strains, for 3 phases, in our DFT code (96 atoms): 1,767 s on 16 vCPUs (AMD EPYC).", "the phases relaxed again in LDA, in our DFT code, with steps from PET-MAD (96 atoms): 219 s on 8 vCPUs (AMD EPYC).", "LDA relaxations and responses to fields and strains, for 3 phases, in our DFT code (96 atoms): 837 s on 16 vCPUs (AMD EPYC).", "HSE06 relaxations and responses to fields and strains, for 3 phases, in our DFT code (96 atoms): 299 s on one H200."]}